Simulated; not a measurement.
{"formula": "NbCoPt2", "space_group": "Pmmn", "property": "relaxed structure and formation energy", "method": {"name": "r²SCAN", "program": "dft", "known_error": "On magnetic metals in our tests, it missed measured formation enthalpies by 0.08 eV per atom and volumes by 2% on average. Its competing phases and elements may have used any of our builds. Put on one zero, their energies agreed within 0.13 meV per atom in nine of ten, but about one magnetic run in fifty ended in another state."}, "notes": ["A learned potential took the relaxation's first steps, and DFT finished it. No distortion of lower symmetry was looked for, except any that an order of spins or orbitals brings, so the crystal may be unstable against one.", "The values with spin–orbit coupling rest on a further run, with no atom moved and the spins started along c. All the others leave it out.", "The hull is built from a list of measured and predicted phases of these elements, in the same method. Most of those were relaxed by a learned potential and then loosely by DFT, which in a few left the potential's cell as it was.", "In our tests the cohesive energies of 22 transition metals missed by 0.4 eV per atom on average, and a compound carries its elements' errors in proportion.", "The states at the Fermi level are averaged over about 0.1 eV.", "The formation energy is relative to bcc Nb, ferromagnetic fcc Co (lower in r²SCAN than its usual form) and fcc Pt.", "Our list of phases has no other structure of this formula, so none was compared.", "r²SCAN puts the magnetic metals Cr, Fe and Co too low in energy beside many of their compounds, so one that has been made can seem unstable, most of all where that element is among its competing phases. In our tests, the formation energies of CoSb, Co₂P, Zr₂Co, HfCo₂, FeGe, FeSi and Cr₃Si lay about 0.1 to 0.2 eV per atom above measured ones, but those of Pt's alloys with Cr or Fe (CrPt₃, FePt, FePt₃ and Fe₃Pt) lay about as far below.", "r²SCAN can give a metal moments that are too large, or that the real one lacks, and can choose the wrong order."], "values": {"formation_energy_eV_per_atom": -0.597, "energy_above_hull_meV_per_atom": 0, "cohesive_energy_eV_per_atom": 6.23, "band_gap_eV": 0.0, "states_at_fermi_level_per_eV_per_atom": 0.44, "unenhanced_sommerfeld_coefficient_mJ_per_K2_per_mol_of_atoms": 1.03, "density_g_per_cm3": 15.29, "volume_Å3_per_atom": 14.71, "magnetic_order": "antiferromagnetic", "kind_of_order_is_decided_in_this_method": true, "net_moment_μB_per_formula_unit": 0.0, "formation_energy_with_spin_orbit_eV_per_atom": -0.588, "band_gap_with_spin_orbit_eV": 0.0, "states_at_fermi_level_with_spin_orbit_per_eV_per_atom": 0.44, "dimensions_of_bonding": 3, "is_polar": false, "nearest_neighbours_Å": {"Nb–Pt": 2.69, "Co–Pt": 2.7}, "neighbours": {"Nb": "8 Pt (2 at 2.69, 4 at 2.75 and 2 at 2.86 Å) and 4 Co (2 at 2.73 and 2 at 2.74 Å) [anticuboctahedron]", "Co": "8 Pt (4 at 2.70, 2 at 2.78 and 2 at 2.79 Å) and 4 Nb (2 at 2.73 and 2 at 2.74 Å) [anticuboctahedron]", "Pt": "4 Nb (1 at 2.69, 2 at 2.75 and 1 at 2.86 Å), 4 Co (2 at 2.70, 1 at 2.78 and 1 at 2.79 Å) and 4 Pt (1 at 2.71, 1 at 2.75 and 2 at 2.80 Å) [anticuboctahedron]"}, "shortest_distances_of_other_pairs_Å": {"Nb–Nb": 3.83, "Co–Co": 3.92}, "lowest_mixture_of_other_formulas": [{"formula": "NbPt2", "space_group": "Immm", "share_of_atoms": 0.75, "formation_energy_eV_per_atom": -0.77, "structure_is_from": "the Materials Project"}, {"formula": "Co", "share_of_atoms": 0.25}], "energy_above_that_mixture_meV_per_atom": -19}, "structure": {"origin_choice": 2, "cell": {"a": 4.455, "b": 5.462, "c": 4.838}, "sites": [["Nb", "2a", 0.25, 0.25, 0.1543], ["Co", "2b", 0.25, 0.75, 0.1766], ["Pt", "4e", 0.25, 0.0018, 0.6749]], "relaxed_in": "r²SCAN", "before_relaxation": {"source": "a calculated one from the Alexandria database", "space_group": "Pmmn", "origin_choice": 2, "cell": {"a": 4.456, "b": 5.472, "c": 4.888}, "sites": [["Nb", "2a", 0.25, 0.25, 0.1529], ["Co", "2b", 0.25, 0.75, 0.1704], ["Pt", "4e", 0.25, 0.002, 0.6724]]}}, "run_times": {"relaxation_and_ground_state": ["The learned potential PET-OMat, first guess at the structure, which DFT may not use (8 atoms): 8 s on 4 vCPUs (AMD EPYC).", "r²SCAN single point, 4 runs (8 atoms): from 10 s (256 k-points, light settings) to 22 s (256 k-points, spin-polarised, light settings) on 4 vCPUs (AMD EPYC), summing to 60 s.", "r²SCAN single point, 11 runs (spin-polarised): from 12 s (16 atoms, 128 k-points, light settings) to 29 s (16 atoms, 392 k-points) on 16 vCPUs (AMD EPYC), summing to 3.2 min.", "r²SCAN relaxation, 2 runs (spin-polarised): 22 s (8 atoms, 336 k-points, 6 steps) and 28 s (16 atoms, 168 k-points, 5 steps) on 16 vCPUs (AMD EPYC).", "r²SCAN single point with band energies (16 atoms, 392 k-points, bands at 192 k-points, spin-polarised): 49 s on 16 vCPUs (AMD EPYC).", "r²SCAN single point with density of states (16 atoms, 96 k-points, 768-point k-mesh for the density of states, spin-polarised): 31 s on 16 vCPUs (AMD EPYC).", "r²SCAN+SOC single point with density of states (16 atoms, 96 k-points, 768-point k-mesh for the density of states): 1.9 min on 16 vCPUs (AMD EPYC).", "Together these used 2.0 vCPU-hours."]}}